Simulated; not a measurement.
{"formula": "Ga2Al2Sn", "space_group": "I4/mmm", "property": "electric field gradients and quadrupole couplings", "method": {"name": "r²SCAN", "program": "dft", "known_error": "In our tests on 74 crystals, 83 quadrupole couplings of various elements lay typically 10% from the measured ones, and within 25% four times in five, though small ones can be far off."}, "notes": ["The gradients are for atoms at rest. Vzz is the tensor's principal value of largest size. A coupling is the size of eQVzz/h, for the isotope's tabulated quadrupole moment Q (Stone, IAEA, INDC(NDS)-0833, 2021).", "Spin–orbit coupling is left out, which can move the gradients at and beside Sn. In our tests it moved some heavy elements' by next to nothing, and Bi's in Bi₂Se₃ by over half.", "The remaining notes are on the crystal's structure and ground state.", "r²SCAN puts grey tin, the reference for Sn, about 0.1 eV per atom too far below white tin, the metal (against the real difference in Mehl et al., arXiv:2010.07168). So a metal's formation energy can be about 0.1 eV too high for each Sn atom, as our fit to measured intermetallics also finds, with a wide scatter. That changes its energy above the hull only where elemental Sn is a competing phase."], "caution": "Some of these results are doubtful; see the notes after them.", "values": {"sites": {"Ga": {"Vzz_1e21_V_per_m2": -4.26, "asymmetry": 0.0, "isotope": "69Ga", "quadrupole_coupling_size_MHz": 17.6, "highest_NQR_line_MHz": 8.81}, "Al": {"Vzz_1e21_V_per_m2": -0.07, "asymmetry": 0.0, "Vzz_axis": "along c", "isotope": "27Al", "quadrupole_coupling_size_MHz": 0.245, "highest_NQR_line_MHz": 0.074}, "Sn": {"Vzz_1e21_V_per_m2": -8.3, "asymmetry": 0.0}}}, "structure": {"cell": {"a": 4.245, "c": 11.026}, "sites": [["Ga", "4e", 0, 0, 0.3893], ["Al", "4d", 0, 0.5, 0.25], ["Sn", "2a", 0, 0, 0]], "relaxed_in": "r²SCAN", "starting_structure": "a calculated one from the Alexandria database"}, "ground_state": {"method": "r²SCAN", "program": "dft", "energy_above_hull_meV_per_atom": 131, "magnetic_order": "none"}, "notes_on_the_results": {"notes": ["By Löwdin's projections, Al's p orbital along the axis of Vzz holds 0.65 electrons, and the two across it 0.62 each on average. These counts move charge from anions to cations, so they compare only between sites with like neighbours, and to about 0.03 electron. In our tests an imbalance of under 0.2 electron followed the gradient poorly.", "At Ga and Sn, a coarser mesh of k-points may change the gradient by up to a quarter, or by 0.04 × 10²¹ V/m² where it is small."]}, "run_times": {"this_property": ["r²SCAN single point with electric field gradients, 2 runs (5 atoms): 28 s (1,944 k-points) and 48 s (4,000 k-points) on 4 vCPUs (Intel Xeon).", "r²SCAN single point (5 atoms, 864 k-points): 15 s on 4 vCPUs (Intel Xeon).", "Together these used 6.1 vCPU-minutes."]}}